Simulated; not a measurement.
{"formula": "As2Te2Se", "space_group": "R-3m", "property": "electric field gradients and quadrupole couplings", "method": {"name": "r²SCAN+rVV10", "program": "dft", "known_error": "In our tests on 74 crystals, 83 quadrupole couplings of various elements lay typically 10% from the measured ones, and within 25% four times in five, though small ones can be far off."}, "notes": ["The gradients are for atoms at rest. Vzz is the tensor's principal value of largest size. A coupling is the size of eQVzz/h, for the isotope's tabulated quadrupole moment Q (Stone, IAEA, INDC(NDS)-0833, 2021).", "Spin–orbit coupling is left out, which can move the gradients at and beside Te. In our tests it moved some heavy elements' by next to nothing, and Bi's in Bi₂Se₃ by over half.", "The remaining notes are on the crystal's structure and ground state.", "Without spin–orbit coupling, a narrow gap in r²SCAN+rVV10 of a compound of Sb, Te, Hg or Tl can be too wide as well as too narrow.", "With spin–orbit coupling a gap in r²SCAN+rVV10 is usually too narrow, so it needn't be nearer the real one than the gap without."], "structure": {"cell": {"a": 3.954, "c": 29.546}, "sites": [["As", "6c", 0, 0, 0.3898], ["Te", "6c", 0, 0, 0.2221], ["Se", "3a", 0, 0, 0]], "relaxed_in": "r²SCAN+rVV10", "starting_structure": "a calculated one, made by putting other elements into a structure from the Materials Project or the Crystallography Open Database and relaxing it with the learned potential PET-OMat"}, "values": {"sites": {"As": {"Vzz_1e21_V_per_m2": 0.86, "asymmetry": 0.0, "Vzz_axis": "along c", "isotope": "75As", "quadrupole_coupling_size_MHz": 6.49, "highest_NQR_line_MHz": 3.25}, "Te": {"Vzz_1e21_V_per_m2": -7.4, "asymmetry": 0.0}, "Se": {"Vzz_1e21_V_per_m2": 3.02, "asymmetry": 0.0}}}, "ground_state": {"method": "r²SCAN+rVV10", "program": "dft", "energy_above_hull_meV_per_atom": 1, "magnetic_order": "none"}, "notes_on_the_results": {"notes": ["By Löwdin's projections, As's p orbital along the axis of Vzz holds 0.96 electrons, and the two across it 0.97 each on average. These counts move charge from anions to cations, so they compare only between sites with like neighbours, and to about 0.03 electron. So small an imbalance says little about the gradient."]}, "run_times": {"this_property": ["r²SCAN+rVV10 single point with electric field gradients (5 atoms, 392 k-points): 6 s on 4 vCPUs (AMD EPYC).", "r²SCAN+rVV10 single point (5 atoms, 392 k-points): 6 s on 4 vCPUs (AMD EPYC).", "Together these used 48 vCPU-seconds."]}}